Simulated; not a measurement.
{"formula": "ScVO4", "space_group": "Cmcm", "property": "point defect", "of": {"defect": "Sc on V's site"}, "method": {"name": "r²SCAN supercell at one k-point, searched from several starting structures in PBEsol, relaxed in VASP, given its energies by single points in our DFT code, corrected for its size, and set against HSE06's band edges", "program": "VASP 6.6.1 for the supercells' structures, with our DFT code for their energies, our DFT code for the band edges and the permittivity, and pydefect 0.10.1 for the correction", "known_error": "This sort of defect wasn't checked systematically, but donors' levels deeper than 0.1 eV were 0.4 eV from measured ones on average, and anion vacancies' 0.6 eV; formation energies were 0.5 eV off for Schottky and Frenkel pairs, nearly all in halides, and a like calculation of neutral oxygen vacancies was 0.8 eV off. All those tests but the oxygen vacancies' had VASP's energies for the supercells, and not our DFT code's. The cells weren't relaxed again in our DFT code, which would usually change the energies only slightly."}, "notes": ["Charges from +4 to −2 were calculated, in a supercell of 72 atoms whose images lie 9.5 Å apart. There, at one mean-value k-point, away from Γ, VASP relaxed 25 defect structures with PBEsol, and then, with r²SCAN, the best at each charge that the defect held. A relaxation stops, often at its first step in the second functional, once it is predicted to gain under 4 meV more in the first or 8 meV in the second, and that gain is counted. One that runs out of steps may have up to 50 meV left. The size correction (after Kumagai and Oba) uses a static permittivity of 12.6 to 14.8 by axis.", "The remaining notes are on the crystal's structure and ground state.", "In our tests on thirteen oxides of pentavalent V, the gap in r²SCAN was from 13% narrower than the measured one to 30% wider, and more often wider."], "caution": "Some of these results are doubtful; see the notes after them.", "values": {"host_band_gap_eV": 4.63, "stable_charges": null, "transition_levels": [{"charges": "+4/+3", "above_valence_band_eV": 0.19, "below_conduction_band_eV": 4.44}, {"charges": "+3/+2", "above_valence_band_eV": null, "below_conduction_band_eV": null}, {"charges": "+2/+1", "above_valence_band_eV": null, "below_conduction_band_eV": null}, {"charges": "+1/0", "above_valence_band_eV": null, "below_conduction_band_eV": null}, {"charges": "0/-2", "above_valence_band_eV": null, "below_conduction_band_eV": null}], "formation_energy_with_fermi_level_at_valence_band_top_eV": {"+4": -1.37, "+3": -1.18, "+2": null, "+1": 1.56, "0": null, "-1": 6.93, "-2": 8.77}, "formation_energy_with_fermi_level_in_mid_gap_eV": null, "growth_for_these_energies": {"favours_the_defect": "most", "chemical_potentials_from_elements_at_0_K_eV": {"Sc": -7.99, "V": -6.36}, "in_equilibrium_with": ["O₂ gas at 1000 K and 1 bar", "solid Sc₂O₃ from the Materials Project"]}, "opposite_growth": {"chemical_potentials_from_elements_at_0_K_eV": {"Sc": -6.98, "V": -3.98}, "in_equilibrium_with": ["solid V₉O₁₇", "solid V₆O₁₃ from the Materials Project"], "adds_to_formation_energy_eV": 1.36}, "unpaired_electrons": {"+4": 0, "+3": 1, "+2": 0, "+1": 1, "0": 0, "-2": 0}}, "structure": {"cell": {"a": 5.682, "b": 8.43, "c": 6.518}, "sites": [["Sc", "4a", 0, 0, 0], ["V", "4c", 0, 0.3599, 0.25], ["O", "8f", 0, 0.2449, 0.0433], ["O", "8g", 0.24, 0.9752, 0.25]], "relaxed_in": "r²SCAN", "starting_structure": "a calculated one from the Open Quantum Materials Database"}, "ground_state": {"method": "r²SCAN", "program": "our DFT code", "energy_above_hull_meV_per_atom": 13, "magnetic_order": "none"}, "notes_on_the_results": {"notes": ["Aligned by the mean electrostatic potential, HSE06's valence-band top lies 0.66 eV below r²SCAN's, and its conduction-band bottom 0.56 eV above r²SCAN's, whose gap is 3.41 eV with the supercell's settings. Unless it is said below, a deep level stays put while those edges move, so its depth changes by that edge's shift.", "The formation energies and levels are from single points in our DFT code with r²SCAN, at the same k-point, on the structures that VASP relaxed: the perfect cell's and the defect's at charges of +4, +3, +2, +1, 0, −1 and −2. The elements' energies are our DFT code's too, as the chemical potentials are. The structures, the spins, the orbitals that decide which states count and the relaxation that follows a capture are VASP's. So are r²SCAN's own gap and band edges above, and the energy by which the perfect crystal traps a carrier, which therefore compares only roughly with the energies here.", "At a charge of −2, it has 4 O at 1.90 to 2.00 Å, where V had 4 O at 1.66 to 1.77 Å. At a charge of +1, with one unpaired electron and 97% of the atoms' spin on two O, it has 4 O at 1.93 to 2.07 Å, where V had 4 O at 1.66 to 1.77 Å (of which 2 O are now 3.58 Å away), and lies 2.4 Å off the site, and two O have formed a bond of 1.35 Å. At a charge of +3, with one unpaired electron and 94% of the atoms' spin on two O, it has 4 O at 1.91 to 2.27 Å, where V had 4 O at 1.66 to 1.77 Å (of which 2 O are now 3.12 to 3.59 Å away), and lies 2.7 Å off the site, and one O atom has moved 1.7 Å off its site, and two O have formed a bond of 1.28 Å. At a charge of +4, it has 4 O at 1.91 to 2.28 Å, where V had 4 O at 1.66 to 1.77 Å (of which 2 O are now 3.17 to 3.84 Å away), and lies 2.6 Å off the site, and one O atom has moved 1.9 Å off its site, and two O have formed a bond of 1.34 Å.", "At a charge of 0 it or the atoms near it can rearrange, but the best such structure that was found misses being stable by 0.29 eV where it comes nearest: it has 4 O at 1.92 to 2.04 Å, where V had 4 O at 1.66 to 1.77 Å, and lies 0.8 Å off the site, and one O atom has moved 0.9 Å off its site, and two O have formed a bond of 1.49 Å.", "The following capture's numbers are only for information, and aren't settled, since the energy of one of its two charges isn't. At a charge of 0 the defect can capture a hole from the valence-band top, which frees 2.69 eV. The atoms then rearrange, by 13.9 amu^½ Å in mass-weighted distance, and give 1.98 eV to phonons, so the emission peaks at 0.71 eV. Of that relaxation, 0.31 eV is the correction for the cell's size, mostly for the ions' polarisation beyond it. The motion and its forces are only those within the cell. An atom moves by 1.5 Å or more, so that distance is too long if a like site lies nearer. By the forces that set off that motion, the phonons' mean energy is 40 meV, and so the Huang–Rhys factor is 50. That makes the band 0.66 eV wide at half its height in the cold, and 0.82 eV at 300 K. The two states' parabolas cross 0.06 eV up, which is the classical barrier to capture without light. Any error in HSE06's gap passes into these energies. This capture is at the level (+1/0), 2.69 eV above the valence-band top and 1.94 eV below the conduction-band bottom. That isn't among the levels above, since the state at a charge of 0 misses being stable by 0.29 eV where it comes nearest. In that state, it has 4 O at 1.92 to 2.04 Å, where V had 4 O at 1.66 to 1.77 Å, and lies 0.8 Å off the site, and one O atom has moved 0.9 Å off its site, and two O have formed a bond of 1.49 Å.", "Where Sc has a partly filled d or f shell, its levels are less sure, since r²SCAN misplaces such a shell. That near the valence-band top, and at so high a charge, (+4/+3) may not lie in the gap at all, given the error of the correction for the cell's size.", "The closed shell at a charge of +2 came out unstable beside a stable open one, from whose structure it wasn't started. So a lower form or spin of it may have been missed, and its energy and levels aren't settled. The closed shell at a charge of 0 came out unstable beside a stable open one, from whose structure it wasn't started. So a lower form or spin of it may have been missed, and its energy and levels aren't settled. That charge may be the lowest in mid-gap, so the energy there isn't settled.", "These numbers aren't settled, and are only for information. The charges that came out stable are +4, +3, +1 and −2. With the Fermi level at the valence-band top, the formation energy came out at 0.90 eV at a charge of +2 and 4.25 eV at 0. Counted from the valence-band top, the runs put the level (+3/+1) at 1.37 eV and the level (+1/−2) at 2.40 eV. In mid-gap the formation energy came out at 3.88 eV.", "O₂ is taken as no richer than at 1000 K and 1 bar, and all else is at 0 K. With the Fermi level less than 0.39 eV above the valence-band top, or less than 0.24 eV below the conduction-band bottom, its energy is below zero, so it would form until it had pushed the Fermi level back. The supercell's shape and volume were held, and the strain around this Sc reaches its images, so the formation energies may be too high or too low.", "The size correction reaches 1.9 eV, so the energy at a charge of +4 is less sure. The level (+4/+3) lies inside r²SCAN's own valence band, and would leave the gap if it moved with that edge to HSE06's. By this method, the last hole at a charge of +4 is bound hardly more deeply, if at all, than one that traps itself in the perfect crystal, which gains 0.45 eV with its self-interaction avoided. So it may belong or pass to the host, and that charge may not be stable. Its structure at a charge of +2 isn't described here, and may differ by bonds that are broken or made. At a charge of +1, +3 and +4 it has moved so far that it is really an interstitial beside a vacancy. This Sc has no valence electron left to give once the defect's charge is −2, so at +4 the further holes are on the host's atoms. Only the nearest neighbours are listed, so longer bonds may be left out. In such a compound of V, HSE06's gap may be too wide as well as too narrow, and the levels' depths err with it. The edges' error also passes into the formation energies of charged states, and of those with a shallow or localised carrier.", "The remaining notes are on the crystal's structure and ground state.", "The crystal lies 13 meV per atom above another structure of this formula, a measured one (COD 4501809) in space group I4_1/amd."]}, "run_times": {"this_property": ["Our DFT code, r²SCAN single point (12 atoms, 60 k-points): 7 s on 4 vCPUs (AMD EPYC).", "Our DFT code, HSE06 single point with band energies (12 atoms, 45 k-points, bands at 5 k-points): 53 s on 16 vCPUs (AMD EPYC).", "Our DFT code, r²SCAN single point with band energies (12 atoms, 180 k-points, bands at 4 k-points): 8 s on 4 vCPUs (AMD EPYC).", "Our DFT code, r²SCAN DFPT Γ-point phonons, permittivity and Born charges with their ground state (12 atoms, 60 k-points, further k-points of its own for the field's response): 19 s on 16 vCPUs (AMD EPYC).", "pydefect, finite-size charge corrections, 28 runs: 2 to 4 s each on 4 vCPUs (AMD EPYC), summing to 62 s.", "Our DFT code, r²SCAN single point, 8 runs (72 atoms, 1 k-point): from 31 s to 2.4 min (spin-polarised, charged cell) on 4 vCPUs (Intel Xeon), summing to 8.5 min.", "Its runs, timed or not, include those on the perfect crystal, and any on an element, but not those behind its hull of competing phases."]}}